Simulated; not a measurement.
{"subject": "A step of wet etching: the B–O bond of [B(OH)₃–OSiH₃]⁻, attacked in water by HF with H₃O⁺, with 3 further water molecules", "context": "The cluster is a free molecule that stands for one site of borosilicate glass, with no lattice to hold it. The etchant is met in acidified HF. Clusters and etchants are crossed systematically, so this needn't be a workable etch, and one step's rate isn't a film's etch rate.", "cluster_smiles": "O[B-:1](O)(O)[O:2][SiH3]", "etchant_smiles": "[FH:3].[OH3+]", "numbered_atoms": "1 is the centre, 2 leaves it, and 3 or an atom like it attacks. Protons on N, O, S and halogens are free to move, so the names are of the starting forms.", "total_charge": 0, "method": {"search": "A learned potential (OrbMol-v2), with a correction for the solvent that we fitted to DFT, searched at random for the complexes, intermediates and saddles, with protons passing directly or by way of the other molecules. It kept only paths on which the named etchant breaks the named bond, though a water may bind the centre too, and which leave the cluster's other bonds whole. So an attack by another of the molecules, on another bond or on a capping group may be faster. Most of that search ran on a quicker network that we taught to copy the potential, which then refined the lowest. All structures are closed shells, so no path by way of radicals, or of the solid's own electrons and holes, was searched.", "structures_and_vibrations": "B3LYP-D4 in PySCF, in a C-PCM continuum of water with SMD's radii (but at least 2 Å for metals), then converged the lowest candidates, followed each saddle downhill to both its ends by relaxations in short steps, and gave the vibrations, by differences of its forces. Its basis is def2-SVP on H to F, and def2-TZVP on heavier atoms without the main groups' f functions, with diffuse functions on N, chalcogens and halogens. Every structure, vibration and energy here is from DFT or beyond. ", "energies": "Final energies are single points by PySCF, in the def2-TZVPD basis with density fitting, in SMD's continuum of water at 25 °C, with SMD18's radii for Br and I and at least 2 Å for each metal. Elements past Kr have def2's scalar-relativistic core potentials, and there is no other relativity, no spin–orbit coupling and no counterpoise correction. The second continuum is C-PCM, with 1.2 times the van der Waals radii (1.32 Å for H, and at least 2.4 Å for metals) and no surface tensions. The values in a vacuum are on the same structures. There most ions with two or more negative charges don't bind their last electrons, which only the basis holds in. CCSD(T) is a composite estimate of its basis limit in a vacuum, with ωB97M-V's solvation energy added: Hartree–Fock in quadruple zeta, MP2's correlation extrapolated from triple and quadruple zeta (both by PySCF), and Psi4's DLPNO-CCSD(T) less its local MP2 in triple zeta, with its normal cut-offs, but for a tight one on pairs and looser ones on triples. The bases are jun-cc-pV(n+d)Z for H, B to F and Al to Cl, cc-pwCVnZ for the d block, and aug-cc-pwCVnZ less its highest diffuse shell for the heavier p block, with core potentials from Cu on. The d block's outer cores and the heavier p block's d shells are correlated, and other cores are frozen. On 14 small reactions of ours, the local approximation was 0.014 eV (0.6% of their mean size) from canonical CCSD(T) on average, and at most 0.04 eV (3%), and bound every complex a little too weakly.", "charges_and_bond_orders": "Charges, Wiberg's bond orders (both in intrinsic atomic orbitals) and frontier levels are ωB97M-V's in SMD. Atoms are numbered by their lines in that point's own structure, and angles are in degrees.", "free_energies": "A free energy adds to each method's energy the zero-point and thermal terms of a rigid rotor and harmonic oscillator, with Grimme's free-rotor entropy for soft modes, at 1 mol/L. Each state is the lowest arrangement that was found for it, with no symmetry number or entropy of conformers, so values are for one bond. Changes of conformer and of hydrogen bonds, the moves of protons away from an intermediate's centre or within the reactants' and products' complexes, and a metal's uptake of water are all taken to be fast.", "barriers_and_rates": "The barrier is the largest rise in free energy along the path, from the separate reactants, their complex, or any intermediate that is reached before that rise's top. B3LYP-D4, with estimated thermal terms, judges which minima off the path are so reached. But where such a minimum seemed deep enough to raise the barrier, and its way in lay within about 30 kJ/mol of that top, ωB97M-V at 25 °C settles it for all methods. Every method's barrier is along the path that is lowest by ωB97M-V, which needn't be its own lowest. Rates are Eyring's, with no tunnelling or recrossing. The continuum is that of pure water at 25 °C at every temperature, which is a rough stand-in for a hot or concentrated bath, and its own entropy is counted in the energy. Bringing molecules together costs a gas's entropy here, so a barrier from the separate reactants probably grows too fast with temperature, by roughly 15 kJ/mol in 100 K, and these rates give no reliable activation energy."}, "known_errors": "These calculations missed their check against measurements, in every method. On 31 measured rates of molecules in water, ωB97M-V's barriers are 13 kJ/mol (17%) off on average, which is over a hundredfold in rate. It orders 49 of 53 clearly different pairs of molecules' rates rightly, but its differences are about as far off as the measured ones are large. Against 19 etch rates of Si, Ge and their compounds, each taken as one site's barrier, it's 27 kJ/mol (30%) off, and orders only 16 of 21 clear pairs rightly, so it doesn't predict selectivities. Its 22 activation energies are 30 kJ/mol (51%) too low on average. No molecule tested an oxidation, fluoride's attack on Si, or any bond of Si or Ge but Si–O, and nothing tested HfO₂, ZrO₂, a low-k film or any III–V compound but AlN. For four reactions of fluoroborates, ωB97M-V's barriers are 16 kJ/mol (17%) off on average. In our own tests, three new searches in place of the one, with an earlier and less thorough way of following them up, moved 102 barriers by 4 kJ/mol (6%) on average, 13 of them by over 10, and by at most 26. Converging and vibrating the structures again in a triple-zeta basis on every atom moved 21 smaller cases' barriers by 1.2 kJ/mol (1.4%) on average, and by at most 4. The forces leave out the grid's response. Adding it, on a finer grid, moved 34 structures' free energies by 0.3 kJ/mol on average (0.4% of a typical barrier), and by at most 3.", "separate_reactants": {"about": "The zero of every level is the cluster alone at 1 mol/L, and the etchant together with its waters at 1 mol/L, each in the continuum. That leaves out the coming together of HF and H₃O⁺ from a dilute bath, whose free energy is +21 kJ/mol by ωB97M-V at 1 mol/L, from three waters round each.", "cluster": {"centre": "B2", "centre's_charge": 0.88, "centre's_neighbours": [{"atoms": "B2–O5", "group": "O(Si), which leaves", "length_ang": 1.493, "bond_order": 0.72, "charge": -0.94, "hydrogen_bonds_accepted": 0}, {"atoms": "B2–O1", "group": "OH", "length_ang": 1.477, "bond_order": 0.78, "charge": -0.85, "hydrogen_bonds_accepted": 0, "angle_from_the_leaving_atom": 109}, {"atoms": "B2–O3", "group": "OH", "length_ang": 1.475, "bond_order": 0.77, "charge": -0.84, "hydrogen_bonds_accepted": 0, "angle_from_the_leaving_atom": 107}, {"atoms": "B2–O4", "group": "OH", "length_ang": 1.473, "bond_order": 0.78, "charge": -0.85, "hydrogen_bonds_accepted": 0, "angle_from_the_leaving_atom": 112}], "highest_filled_eV": -9.996, "lowest_empty_eV": 0.833}, "etchant_with_its_waters": {"molecules": "HF + H₃O⁺ + 3 H₂O", "highest_filled_eV": -12.274, "imaginary_modes_counted_as_real_per_cm": ["30i"]}}, "mechanism": "dissociative: the bond breaks before the new group binds", "lowest_path_found": [{"point": "the reactants' complex", "molecules": "BSiH₈O₄⁺ + F⁻ + 4 H₂O", "free_energy_at_25_C_kJ_per_mol": {"ωB97M-V": -34.7, "PBE0-D3(BJ)": -37.3, "r²SCAN-D4": -39.1, "LC-ωPBE-D3(BJ)": -31.5, "ωB97M-V in C-PCM": -60.8}, "energy_without_thermal_terms_by_ωB97M-V_kJ_per_mol": -103.5, "centre": "B2", "centre's_charge": 0.9, "centre's_neighbours": [{"atoms": "B2–O5", "group": "O(Si), which leaves", "length_ang": 1.43, "bond_order": 0.84, "charge": -0.9, "hydrogen_bonds_accepted": 0}, {"atoms": "B2–O1", "group": "OH", "length_ang": 1.425, "bond_order": 0.89, "charge": -0.79, "hydrogen_bonds_accepted": 0, "angle_from_the_leaving_atom": 119}, {"atoms": "B2–O3", "group": "OH₂", "length_ang": 1.518, "bond_order": 0.65, "charge": -0.62, "hydrogen_bonds_accepted": 0, "angle_from_the_leaving_atom": 109}, {"atoms": "B2–O4", "group": "OH₂", "length_ang": 1.538, "bond_order": 0.63, "charge": -0.62, "hydrogen_bonds_accepted": 0, "angle_from_the_leaving_atom": 105}]}, {"point": "saddle 1", "what": "Between the two ends of its descents, B2–O5 breaks.", "unstable_mode_per_cm": "202i", "that_mode_mostly_changes": ["B2–O5"], "free_energy_at_25_C_kJ_per_mol": {"ωB97M-V": -8.1, "PBE0-D3(BJ)": -12.5, "r²SCAN-D4": -15.3, "LC-ωPBE-D3(BJ)": -4.1, "ωB97M-V in C-PCM": -31.5}, "energy_without_thermal_terms_by_ωB97M-V_kJ_per_mol": -75.8, "centre": "B2", "centre's_charge": 0.91, "centre's_neighbours": [{"atoms": "B2–O5", "group": "OH(Si), which leaves", "length_ang": 1.874, "bond_order": 0.34, "charge": -0.83, "hydrogen_bonds_accepted": 0}, {"atoms": "B2–O1", "group": "OH", "length_ang": 1.416, "bond_order": 0.87, "charge": -0.73, "hydrogen_bonds_accepted": 1, "angle_from_the_leaving_atom": 101}, {"atoms": "B2–O3", "group": "OH", "length_ang": 1.413, "bond_order": 0.88, "charge": -0.73, "hydrogen_bonds_accepted": 1, "angle_from_the_leaving_atom": 102}, {"atoms": "B2–O4", "group": "OH", "length_ang": 1.403, "bond_order": 0.93, "charge": -0.77, "hydrogen_bonds_accepted": 0, "angle_from_the_leaving_atom": 103}]}, {"point": "intermediate 1", "what": "an intermediate with the bond broken and nothing in its place", "molecules": "BH₃O₃ + SiH₄O + HF + 4 H₂O", "free_energy_at_25_C_kJ_per_mol": {"ωB97M-V": -48.8, "PBE0-D3(BJ)": -53.5, "r²SCAN-D4": -50.8, "LC-ωPBE-D3(BJ)": -41.8, "ωB97M-V in C-PCM": -80.7}, "energy_without_thermal_terms_by_ωB97M-V_kJ_per_mol": -111.9, "centre": "B2", "centre's_charge": 0.96, "centre's_neighbours": [{"atoms": "B2–O5", "group": "OH(Si), which leaves", "length_ang": 3.514, "bond_order": 0, "charge": -0.9, "hydrogen_bonds_accepted": 1}, {"atoms": "B2–O1", "group": "OH", "length_ang": 1.367, "bond_order": 1.0, "charge": -0.75, "hydrogen_bonds_accepted": 1, "angle_from_the_leaving_atom": 93}, {"atoms": "B2–O3", "group": "OH", "length_ang": 1.37, "bond_order": 1.01, "charge": -0.74, "hydrogen_bonds_accepted": 0, "angle_from_the_leaving_atom": 86}, {"atoms": "B2–O4", "group": "OH", "length_ang": 1.379, "bond_order": 0.97, "charge": -0.73, "hydrogen_bonds_accepted": 1, "angle_from_the_leaving_atom": 90}]}, {"point": "saddle 2", "what": "Between the two ends of its descents, B2–F7 forms and H18 moves from F7 to O9.", "unstable_mode_per_cm": "324i", "that_mode_mostly_changes": ["B2–F7", "F7–H18", "O9–H18"], "free_energy_at_25_C_kJ_per_mol": {"ωB97M-V": -18.6, "PBE0-D3(BJ)": -16.4, "r²SCAN-D4": -22.5, "LC-ωPBE-D3(BJ)": -6.8, "ωB97M-V in C-PCM": -43.2}, "energy_without_thermal_terms_by_ωB97M-V_kJ_per_mol": -88.3, "centre": "B2", "centre's_charge": 0.94, "centre's_neighbours": [{"atoms": "B2–O5", "group": "OH(Si), which leaves", "length_ang": 3.524, "bond_order": 0, "charge": -0.91, "hydrogen_bonds_accepted": 1}, {"atoms": "B2–O1", "group": "OH", "length_ang": 1.394, "bond_order": 0.94, "charge": -0.77, "hydrogen_bonds_accepted": 0, "angle_from_the_leaving_atom": 101}, {"atoms": "B2–O3", "group": "OH", "length_ang": 1.406, "bond_order": 0.9, "charge": -0.74, "hydrogen_bonds_accepted": 1, "angle_from_the_leaving_atom": 142}, {"atoms": "B2–O4", "group": "OH", "length_ang": 1.399, "bond_order": 0.9, "charge": -0.75, "hydrogen_bonds_accepted": 1, "angle_from_the_leaving_atom": 43}, {"atoms": "B2–F7", "group": "F", "length_ang": 1.934, "bond_order": 0.27, "charge": -0.58, "hydrogen_bonds_accepted": 1, "angle_from_the_leaving_atom": 63}], "other_changing_bonds": [{"atoms": "F7–H18", "length_ang": 1.262, "bond_order": 0.3}, {"atoms": "O9–H18", "length_ang": 1.11, "bond_order": 0.52}]}, {"point": "the products' complex", "molecules": "BH₄O₃F + SiH₄O + 4 H₂O", "free_energy_at_25_C_kJ_per_mol": {"ωB97M-V": -48.3, "PBE0-D3(BJ)": -48.0, "r²SCAN-D4": -47.1, "LC-ωPBE-D3(BJ)": -40.6, "ωB97M-V in C-PCM": -76.6}, "energy_without_thermal_terms_by_ωB97M-V_kJ_per_mol": -116.0, "centre": "B2", "centre's_charge": 0.98, "centre's_neighbours": [{"atoms": "B2–O5", "group": "OH(Si), which leaves", "length_ang": 3.48, "bond_order": 0, "charge": -0.9, "hydrogen_bonds_accepted": 1}, {"atoms": "B2–O1", "group": "OH", "length_ang": 1.455, "bond_order": 0.78, "charge": -0.75, "hydrogen_bonds_accepted": 2}, {"atoms": "B2–O3", "group": "OH", "length_ang": 1.428, "bond_order": 0.87, "charge": -0.81, "hydrogen_bonds_accepted": 0}, {"atoms": "B2–O4", "group": "OH₂", "length_ang": 1.539, "bond_order": 0.61, "charge": -0.62, "hydrogen_bonds_accepted": 0}, {"atoms": "B2–F7", "group": "F", "length_ang": 1.428, "bond_order": 0.71, "charge": -0.53, "hydrogen_bonds_accepted": 0}]}], "barrier": {"at_25_C_kJ_per_mol": {"ωB97M-V": 30.1, "PBE0-D3(BJ)": 37.0, "r²SCAN-D4": 28.3, "LC-ωPBE-D3(BJ)": 34.9, "ωB97M-V in C-PCM": 37.5}, "range_over_the_methods_kJ_per_mol": 9.2, "that_range_as_percent_of_ωB97M-V's_barrier": 31, "by_ωB97M-V_it_runs": "from intermediate 1 to saddle 2", "its_parts_by_ωB97M-V_kJ_per_mol": {"energy_in_a_vacuum": 47.5, "the_continuum": -23.8, "zero_point_energy": 0.5, "thermal_enthalpy": -4.1, "minus_T_times_entropy": 10.1}, "the_same_rise_by_the_structures'_B3LYP-D4_kJ_per_mol": 39.4}, "rates": [{"celsius": 25, "barrier_by_ωB97M-V_kJ_per_mol": 30.1, "log10_of_the_rate_per_second_with_1_mol_per_L_of_etchant_with_its_parts_together": {"ωB97M-V": 7.5, "PBE0-D3(BJ)": 6.3, "r²SCAN-D4": 7.8, "LC-ωPBE-D3(BJ)": 6.7, "ωB97M-V in C-PCM": 6.2}}, {"celsius": 80, "barrier_by_ωB97M-V_kJ_per_mol": 31.2, "log10_of_the_rate_per_second_with_1_mol_per_L_of_etchant_with_its_parts_together": {"ωB97M-V": 8.3, "PBE0-D3(BJ)": 7.2, "r²SCAN-D4": 8.5, "LC-ωPBE-D3(BJ)": 7.5, "ωB97M-V in C-PCM": 7.2}}], "net_reaction": {"about": "That bond's reaction with the neutral reagent, between separate molecules in the continuum with no explicit water, each at 1 mol/L but for water, which is pure. Against eight measured equilibria, ωB97M-V's net reactions are 28 kJ/mol (109%) too favourable for the four in which HF replaces a borate's OH, and 6 (47%) off on average for the rest. Against the NBS tables (Wagman et al., J. Phys. Chem. Ref. Data 11, Suppl. 2, 1982), ωB97M-V in SMD hydrates a lone HF 14 kJ/mol (43%) too weakly, and a water 4 kJ/mol (16%) too strongly, which by itself makes the side with HF too high.", "smiles": "F + O[B-](O)(O)O[SiH3] >> O[B-](O)(O)F + O[SiH3]", "free_energy_at_25_C_kJ_per_mol": {"ωB97M-V": -49.6, "PBE0-D3(BJ)": -49.7, "r²SCAN-D4": -50.4, "LC-ωPBE-D3(BJ)": -50.3, "CCSD(T)": -47.5, "ωB97M-V in C-PCM": -48.6}, "energy_without_thermal_terms_by_ωB97M-V_kJ_per_mol": -43.1}, "starts_in_the_search": 9644, "series": ["B⁻–OSiH₃, with OH or F on the centre, in which what changes is the number of F groups on the centre", "[B(OH)₃–OSiH₃]⁻ with each etchant"], "structures_ang": {"the separate cluster": ["O 1.866 -0.916 0.755", "B 0.520 -0.709 0.184", "O 0.493 -0.813 -1.287", "O -0.373 -1.738 0.744", "O 0.063 0.669 0.531", "Si -1.081 1.557 -0.217", "H 2.458 -0.204 0.475", "H 0.748 -1.704 -1.563", "H -0.319 -1.740 1.709", "H -2.317 0.776 -0.502", "H -0.611 2.137 -1.506", "H -1.446 2.687 0.677"], "the reactants' complex": ["O 1.011 0.900 2.081", "B 0.124 0.051 1.358", "O 0.886 -0.389 0.121", "O -1.107 0.855 0.905", "O -0.396 -1.109 2.011", "Si 0.349 -2.202 2.983", "F -0.346 -1.720 -1.482", "O -2.550 -0.579 -0.682", "O -0.371 2.964 -0.403", "O 0.375 -0.090 -3.437", "O 1.576 1.480 -1.610", "H 0.596 1.260 2.877", "H 1.251 0.360 -0.439", "H -0.867 1.706 0.398", "H 0.726 -1.597 4.287", "H 1.576 -2.744 2.345", "H -0.610 -3.306 3.221", "H 0.350 -1.015 -0.548", "H -1.794 -1.114 -1.050", "H -3.122 -1.214 -0.224", "H -1.745 0.310 0.320", "H -1.026 3.272 -1.048", "H 0.361 2.568 -0.936", "H 0.935 -0.563 -4.071", "H 0.089 -0.773 -2.777", "H 1.235 0.970 -2.396", "H 2.495 1.718 -1.804"], "saddle 1": ["O 1.440 -0.543 0.799", "B 0.523 -1.563 0.447", "O 0.732 -2.071 -0.855", "O 0.133 -2.512 1.404", "O -1.040 -0.556 0.210", "Si -2.196 -0.846 -0.952", "F -1.242 1.475 1.580", "O -0.250 2.872 -0.350", "O 1.215 -0.295 -2.882", "O 0.792 0.781 3.059", "O 1.683 1.314 -0.921", "H 1.269 -0.142 1.691", "H 0.366 -2.957 -0.979", "H 0.079 -2.146 2.298", "H -2.402 -2.309 -1.045", "H -3.448 -0.172 -0.535", "H -1.768 -0.323 -2.271", "H -1.131 0.287 0.806", "H 0.913 1.978 -0.734", "H -0.662 2.414 0.440", "H 0.049 3.737 -0.032", "H 0.999 -1.032 -2.257", "H 0.391 -0.119 -3.363", "H -0.035 1.098 2.606", "H 0.489 0.242 3.805", "H 1.479 0.802 -1.781", "H 1.620 0.586 -0.187"], "intermediate 1": ["O -0.338 -1.065 1.706", "B 0.824 -0.375 1.913", "O 0.869 0.684 2.780", "O 1.966 -0.733 1.229", "O 0.089 2.014 -0.557", "Si 0.935 3.223 0.196", "F -2.924 -0.451 -1.564", "O -0.677 -1.760 -2.306", "O -2.042 0.665 0.351", "O -0.149 -3.115 0.017", "O 1.373 -0.077 -1.508", "H -0.254 -1.843 1.084", "H 0.020 0.864 3.211", "H 2.734 -0.190 1.463", "H 2.249 2.724 0.670", "H 1.163 4.357 -0.737", "H 0.121 3.698 1.338", "H -2.545 0.042 -0.714", "H -0.724 -2.175 -3.181", "H 0.677 -0.688 -1.845", "H -1.542 -1.313 -2.164", "H -1.303 1.249 0.026", "H -1.577 -0.001 0.909", "H -0.828 -3.788 0.177", "H -0.368 -2.729 -0.866", "H 1.660 -0.461 -0.655", "H 0.593 1.246 -0.972"], "saddle 2": ["O -0.584 -1.732 -2.510", "B 0.058 -0.733 -1.781", "O 0.455 0.413 -2.492", "O 0.854 -1.116 -0.696", "O -0.433 -1.913 1.504", "Si -2.070 -2.169 1.462", "F -1.473 -0.039 -0.824", "O 2.450 0.798 0.527", "O -0.910 1.746 0.632", "O 1.014 2.600 -0.966", "O 0.491 0.550 2.478", "H -0.760 -2.522 -1.979", "H -0.073 0.553 -3.292", "H 0.016 -1.653 0.651", "H -2.371 -3.093 2.584", "H -2.832 -0.915 1.675", "H -2.482 -2.796 0.183", "H -1.202 0.906 -0.033", "H 3.416 0.755 0.472", "H 0.830 1.913 -1.656", "H 2.178 1.602 0.029", "H -0.408 1.326 1.412", "H -0.217 2.238 0.100", "H 1.441 -0.412 -0.335", "H 1.102 3.449 -1.424", "H 0.182 -0.369 2.311", "H 1.329 0.612 1.967"], "the products' complex": ["O -1.611 -0.129 0.936", "B -0.663 -0.164 2.038", "O -0.480 -1.494 2.527", "O 0.677 0.381 1.514", "O 1.668 -1.164 -0.344", "Si 2.567 -2.537 -0.102", "F -1.028 0.758 3.066", "O 0.585 2.750 0.514", "O -1.774 2.160 -0.632", "O -0.683 -1.169 -1.455", "O -1.024 1.058 -3.122", "H -2.463 -0.513 1.192", "H 0.090 -1.516 3.309", "H 0.657 1.338 1.150", "H 3.587 -2.197 0.915", "H 1.714 -3.651 0.385", "H 3.230 -2.957 -1.362", "H -0.228 1.439 -3.527", "H -0.782 -0.431 -2.097", "H 0.810 -1.212 -0.881", "H 0.480 3.445 1.182", "H -1.559 1.834 -1.532", "H -1.812 1.346 -0.077", "H -1.102 -0.836 -0.626", "H 1.111 -0.212 0.823", "H -0.296 2.681 0.053", "H -1.668 0.993 -3.845"]}, "run_times": ["search by a learned potential (OrbMol-v2) plus a model of solvation (27 atoms): 955 s on 32 vCPUs (AMD EPYC).", "convergence of saddles, with the descents to their ends, by B3LYP-D4 in C-PCM water, in PySCF, 2 runs (27 atoms): 358 to 684 s each on 8 vCPUs (AMD EPYC, Intel Xeon).", "relaxation of the lowest candidates by B3LYP-D4 in C-PCM water, in PySCF, 3 runs (27 atoms): 296 to 418 s each on 8 vCPUs (AMD EPYC).", "vibrations by B3LYP-D4 in C-PCM water, in PySCF, 5 runs (27 atoms): 656 to 867 s each on 16 vCPUs (AMD EPYC).", "search by a learned potential (OrbMol-v2) plus a model of solvation, 2 runs (12 to 15 atoms): 84 to 392 s each on 16 vCPUs (AMD EPYC, Intel Xeon).", "relaxation of the lowest candidates by B3LYP-D4 in C-PCM water, in PySCF, 5 runs (2 to 15 atoms): 12 to 165 s each on 4 vCPUs (AMD EPYC, Intel Xeon).", "vibrations by B3LYP-D4 in C-PCM water, in PySCF, 5 runs (2 to 15 atoms): 7 to 311 s each on 4 vCPUs (AMD EPYC).", "search by a learned potential (OrbMol-v2) plus a model of solvation, 3 runs (2 to 8 atoms): 11 to 34 s each on 4 vCPUs (AMD EPYC).", "def2-TZVPD single points in PySCF, in four functionals in SMD water, and in ωB97M-V also in C-PCM and a vacuum, 10 runs (2 to 27 atoms): 11 to 983 s each on 4 vCPUs (AMD EPYC, Intel Xeon)."]}